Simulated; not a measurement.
{"formula": "Sr2Pt4ZnSn3", "space_group": "P-4m2", "property": "optical response and colour of a metal", "method": {"name": "r²SCAN", "program": "dft", "known_error": "In our tests on 21 metals, its reflectance near 633 nm missed the measured one by 4 percentage points in the median, but by 19 to 28 in copper, TiN and AuAl₂, and in an earlier test by 38 in VN."}, "notes": ["The spectrum is that of independent particles, without local fields or spin–orbit coupling. The free electrons' damping isn't calculated, but taken as 0.1 eV. The transitions between bands are smeared by 0.1 eV, and their lifetimes, which would smooth peaks and dips, are left out.", "A reflectance is a flat surface's at normal incidence, and the colour is that of its mirror reflection in daylight. They and ε are means over polarisations. The film is free-standing and has that mean ε, and the sunlight is AM1.5G. The sphere is far smaller than the wavelength, and a value for a range is a mean over photon energy.", "The lowest plasmon is taken as the first energy at which ε₁ rises through zero with an ε₂ under 2, or under 5 if that zero is sharp. The strongest peak of energy loss can lie far higher. Over 8 eV ε₁ often grazes zero, so the plasmon can be many eV wide, and another zero could have counted. Its energy hasn't been tested against measurement."], "structure": {"cell": {"a": 4.643, "c": 10.419}, "sites": [["Sr", "2g", 0, 0.5, 0.2498], ["Pt", "1a", 0, 0, 0], ["Pt", "1b", 0.5, 0.5, 0], ["Pt", "2g", 0, 0.5, 0.6207], ["Zn", "1c", 0.5, 0.5, 0.5], ["Sn", "1d", 0, 0, 0.5], ["Sn", "2g", 0, 0.5, 0.8733]], "relaxed_in": "r²SCAN", "starting_structure": "a calculated one from the Alexandria database"}, "values": {"unscreened_plasma_energy_of_free_electrons_eV": 4.46, "least_unscreened_plasma_energy_over_polarisations_eV": 3.45, "polarisation_of_plasmon_and_onset": "across c", "lowest_plasmon_eV": 12.1, "interband_onset_eV": null, "reflectance_percent": {"450 nm": 48, "550 nm": 57, "633 nm": 57, "650 nm": 58}, "permittivity_at_633_nm": {"ε1": -4.7, "ε2": 11}, "interband_ε2": {"0.5 eV": 83, "0.75 eV": 50, "1 eV": 32, "1.25 eV": 19, "1.5 eV": 16, "2 eV": 12, "3 eV": 7.6, "5 eV": 5.5}, "plasmonic_quality_−ε1/ε2_at_633_nm": 0.41, "colour_CIELAB": {"L*": 80, "a*": -3, "b*": 8, "C*": 8}, "sunlight_absorbed_by_an_opaque_piece_percent": 36, "daylight_through_a_10_nm_film_percent": 34, "width_of_hyperbolic_range_eV": 0.0, "absorption_of_a_small_sphere_in_water_um2_per_um3": {"400 to 700 nm": 27, "700 to 1350 nm": 6.3}, "mean_interband_ε2_from_800_to_2500_nm": 37}, "ground_state": {"method": "r²SCAN", "program": "dft", "energy_above_hull_meV_per_atom": 20, "magnetic_order": "none"}, "notes_on_the_results": {"notes": ["The free electrons' plasma energy is 4.46 eV (4.9 across c and 3.4 along c). The plasmon is given for light polarised across c, where the crystal conducts best. That polarisation's ε₁ first rises through zero at 1.99 eV, but with an ε₂ of 14 that is too damped to count as a plasmon. The lowest zero that is sharp, or has little loss, is the plasmon at 12.10 eV.", "Up to 8 eV, the mean ε₂ of the transitions between bands has a local peak of 6.1 at 5.3 eV. For light polarised across c, the ε₂ of the transitions between bands is already over 1 at 0.3 eV, the lowest energy that is looked at, so no onset is given. A clear window, in which it stays under 1 just above the plasmon, is looked for only where the plasmon lies under 5 eV.", "At 633 nm, by axis, ε is −0.39 + 13i across c and −13 + 8.9i along c. Depending on the polarisation, it reflects 47% across c and 76% along c, a contrast of 29 points.", "The absorption of a small sphere of it in water has no strong, clear peak between 0.5 and 5 eV, but rises to 56 μm² per μm³ by 5 eV. The sphere's plasmon needs ε₁ near −3.5 and a small ε₂.", "From 3.46 eV to 4.36 eV, ε₁ is negative for one polarisation and positive for another, and that is the widest of several such stretches. But to count as hyperbolic it has to be larger in size than ε₂ in both, and no such range is 0.05 eV wide. Within that stretch it comes nearest at 3.92 eV, where ε is −1.4 + 5.4i across c and 1.0 + 3.8i along c."]}, "run_times": {"this_property": ["r²SCAN single point with independent-particle optics (10 atoms, 294 k-points, 147-point k-mesh for the optics, 171 bands, k·p interpolation between the k-points): 88 s on 4 vCPUs (AMD EPYC)."]}}